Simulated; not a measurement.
{"formula": "TiWRh6", "space_group": "P-6m2", "property": "electric field gradients and quadrupole couplings", "method": {"name": "r²SCAN", "program": "dft", "known_error": "In our tests on 74 crystals, 83 quadrupole couplings of various elements lay typically 10% from the measured ones, and within 25% four times in five, though small ones can be far off."}, "notes": ["The gradients are for atoms at rest. Vzz is the tensor's principal value of largest size. A coupling is the size of eQVzz/h, for the isotope's tabulated quadrupole moment Q (Stone, IAEA, INDC(NDS)-0833, 2021). A site's number counts its element's sites in the structure's order.", "Spin–orbit coupling is left out, which can move the gradients at and beside W. In our tests it moved some heavy elements' by next to nothing, and Bi's in Bi₂Se₃ by over half.", "We haven't compared a gradient at W with measurement, so the known error doesn't cover it."], "caution": "Some of these results are doubtful; see the notes after them.", "values": {"sites": {"Ti": {"Vzz_1e21_V_per_m2": -1.1, "asymmetry": 0.0, "Vzz_axis": "along c", "isotope": "49Ti", "quadrupole_coupling_size_MHz": 6.57, "highest_NQR_line_MHz": 1.41}, "W": {"Vzz_1e21_V_per_m2": -5.17, "asymmetry": 0.0}, "Rh1": {"Vzz_1e21_V_per_m2": -3.27, "asymmetry": 0.81}, "Rh2": {"Vzz_1e21_V_per_m2": 3.69, "asymmetry": 0.56}}}, "structure": {"cell": {"a": 5.443, "c": 4.36}, "sites": [["Ti", "1a", 0, 0, 0], ["W", "1d", "1/3", "2/3", 0.5], ["Rh", "3j", 0.5004, 0.4996, 0], ["Rh", "3k", 0.8318, 0.1682, 0.5]], "relaxed_in": "r²SCAN", "starting_structure": "a calculated one from the Open Quantum Materials Database"}, "ground_state": {"method": "r²SCAN", "program": "dft", "energy_above_hull_meV_per_atom": 0, "magnetic_order": "none"}, "notes_on_the_results": {"notes": ["At W, Rh1 and Rh2, a coarser mesh of k-points may change the gradient by up to a quarter, or by 0.04 × 10²¹ V/m² where it is small.", "Where the asymmetry is near 1, Vzz's sign and axis say little."]}, "run_times": {"this_property": ["r²SCAN single point with electric field gradients (8 atoms, 4,275 k-points): 23 s on 16 vCPUs (AMD EPYC).", "r²SCAN single point with electric field gradients (8 atoms, 2,160 k-points): 49 s on 4 vCPUs (AMD EPYC).", "Together these used 9.4 vCPU-minutes."]}}